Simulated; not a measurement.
{"material": "amorphous SiO₂/largely crystalline HfO₂ with an oxide layer of 50% Pa and 50% Ti, at 3.6×10¹⁴ cations/cm²", "family": "thinner and thicker dipole layers between amorphous silica and largely crystalline hafnia", "design": {"dopant": "Pa", "codopant": "Ti", "share": 50, "cations": 4}, "added_cations_1e14_per_cm2": {"Pa": 1.81, "Ti": 1.81}, "method": "Learned potentials made this structure. NEP89 quenched the two films, and PET-MAD relaxed them, and then, with every mass set to 25 u, melted the middle of the stack at 5000 K, held it at 3200 K for 4.5 ps, cooled it to 1400 K in 9 ps and then to 100 K, and relaxed it. r²SCAN at 500 eV (PAW, Γ point, dipole correction) then relaxed it for up to 12 steps, towards 0.12 eV/Å. Atoms tagged 0 stayed where the potentials put them, and those tagged 2 moved as one body. The undoped stacks' and crystalline oxides' values were calculated beforehand in the DFT code, with the same PAW files. A threshold shift is the vacuum step of a blank, which is the same stack with a layer of HfO₂, less this stack's. The blank's layer has as many cations as this one. What HSE06 adds to the blank is taken from a blank with eight. No cell was tested for whether bonds still join the silica to the hafnia.", "check_against_measurements": "At this dose the method failed its check. With La, Al and Y, mean shifts from the blank were 0.165 V off, where predicting no shift gives 0.166, though the three came out in the measured order. From the stack with no layer, which wasn't the check's zero, they were 0.05 V off. The measured values were interpolated or scaled from other doses, and the other elements and quantities are unchecked at this one. No measured shift was compared for Pa. Measured with Ti alone, in other stacks: about +0.25 V for 1 nm of its oxide (Maeng et al., Applied Physics Letters 96, 082905, 2010).", "limits": "There is no silicon channel, gate metal or fixed charge, and the layer was put at the interface by hand. The potentials have no explicit long-range electrostatics. PET-MAD's energies favour large dipoles more than r²SCAN's do, so it probably exaggerates differences between layers. The slab's free faces can set its gap. The melt's height is fixed by an assumed volume for each oxide, which the added thickness mostly repeats.", "note": "This is one small glass. Its step scatters from glass to glass by 0.6 to 1.2 V, depending on the layer, so only the mean of many is a prediction. A state's shares are as the DFT code divides it among the atoms, and another division would give other shares.", "zero_of_the_shifts": "The blank only adds HfO₂ to HfO₂, which should shift nothing, yet its vacuum step lies 0.21 ± 0.05 V from that of the stack with no layer, for an unknown cause. So the zero of these shifts is unsure by about that much, and those from the blank were mostly more negative than the measured ones. This layer's mean shift is negative from the blank and positive from the stack with no layer, so the calculation doesn't show which way it moves a threshold.", "threshold_shift_of_all_cells_V": {"mean": -0.113, "standard_error": 0.058, "cells": 128, "mean_from_the_stack_with_no_layer": 0.1}, "r2SCAN": {"vacuum_step_hafnia_less_silica_eV": -1.629, "slab_gap_eV": 3.152, "highest_filled_state_shares": {"O": 0.94, "Si": 0.0, "Hf": 0.05, "Pa": 0.0, "Ti": 0.0}, "lowest_empty_state_shares": {"O": 0.1, "Si": 0.0, "Hf": 0.01, "Pa": 0.88, "Ti": 0.01}, "threshold_shift_V": -0.742, "largest_force_left_eV_per_angstrom": 0.1, "dopants": {"Pa": {"effective_coordination_number": 5.38, "oxygen_bond_angstrom": 2.177, "share_of_its_oxygens_on_Si": 0.55, "share_of_its_oxygens_on_Hf": 0.64}, "Ti": {"effective_coordination_number": 3.99, "oxygen_bond_angstrom": 1.844, "share_of_its_oxygens_on_Si": 0.5, "share_of_its_oxygens_on_Hf": 0.5}}, "Si_O_Si_bridges": 41, "oxygens_on_one_Si": 14, "O_O_bonds": 0}, "structure_from_the_learned_potentials": {"cell_angstrom": [10.5, 10.5, 29.0], "elements": "O O Si O Si Si Si O O O O Si O O O O O O O Si O Si O Si O Si Si O O Si O Si O O O O O Si O O Si O Si Si O O Si O O O O Si Si O O O Si O Si O O O O O O O O Si O Si Si O O O O O Hf O O Hf Hf Hf O O Hf O O O O O Hf O O Hf Hf Hf Hf O O O O O Hf O Hf O O O Hf O O O O O O O Hf Hf Hf Hf Hf O Hf Hf O O O O O O Hf O O Hf O O O Hf O O Hf O O O O O Pa O O O O O Ti O Pa O Ti", "tags": "1010111001001001011010101001001001000011101110100000010011100111011000101121211111112112222112121211112112212112222211111121211111112111122111111111111111111", "positions_angstrom": [[3.767, 1.425, 10.33], [4.858, 1.587, 7.922], [5.019, 6.89, 9.753], [4.294, 5.002, 7.001], [5.555, 4.835, 11.659], [3.974, 2.054, 11.84], [6.228, 6.918, 13.865], [9.667, 4.363, 6.405], [8.791, 8.791, 8.548], [4.696, 1.09, 12.958], [9.619, 6.216, 8.068], [8.195, 3.984, 7.026], [4.543, 5.904, 10.934], [8.882, 0.385, 5.454], [7.023, 5.058, 6.67], [8.765, 0.341, 12.608], [2.601, 3.229, 6.189], [4.054, 9.185, 11.826], [7.545, 2.161, 10.803], [2.325, 1.642, 6.29], [1.779, 7.824, 11.71], [7.65, 1.052, 6.3], [9.858, 7.732, 12.886], [9.894, 7.629, 8.805], [5.911, 5.539, 13.078], [5.708, 5.776, 7.257], [1.197, 8.036, 6.529], [9.451, 3.954, 10.921], [0.794, 8.129, 8.126], [0.125, 5.529, 6.974], [5.89, 8.117, 10.299], [8.999, 10.402, 8.554], [2.305, 1.253, 7.893], [2.88, 8.114, 19.06], [0.942, 1.291, 5.547], [7.701, 0.554, 7.852], [5.988, 5.991, 8.845], [3.509, 1.893, 8.8], [6.575, 10.322, 11.33], [1.705, 10.326, 12.555], [5.035, 3.871, 15.504], [0.524, 9.231, 5.676], [5.654, 9.022, 11.604], [2.595, 8.968, 12.534], [0.026, 0.172, 14.685], [8.339, 3.732, 8.622], [10.05, 4.228, 12.398], [3.242, 3.494, 8.809], [4.696, 9.592, 7.366], [5.389, 7.23, 6.596], [7.774, 2.646, 6.247], [4.857, 0.524, 6.664], [4.173, 8.086, 7.273], [6.922, 4.63, 10.817], [3.883, 7.493, 8.767], [3.593, 0.827, 5.681], [8.04, 3.61, 10.24], [6.243, 8.211, 12.887], [0.348, 7.069, 11.764], [1.544, 5.079, 7.634], [6.196, 0.616, 5.766], [0.098, 7.673, 15.402], [5.338, 7.052, 15.193], [10.087, 7.303, 10.359], [0.556, 6.672, 5.908], [9.085, 0.287, 10.096], [0.679, 4.741, 15.16], [10.387, 0.167, 6.034], [2.803, 8.039, 6.413], [2.924, 4.26, 7.404], [7.982, 0.656, 11.236], [10.269, 0.291, 7.644], [4.864, 2.818, 20.334], [8.564, 0.957, 20.701], [6.055, 4.531, 21.723], [0.284, 4.919, 18.808], [1.78, 6.278, 22.699], [5.477, 7.975, 17.712], [3.668, 4.47, 14.899], [1.866, 6.262, 18.769], [9.498, 5.916, 15.019], [2.801, 1.096, 16.947], [6.054, 3.039, 14.557], [8.459, 8.09, 20.754], [9.465, 1.029, 22.477], [6.729, 4.056, 19.252], [2.912, 4.518, 19.13], [6.053, 1.031, 21.73], [8.251, 2.779, 22.824], [3.11, 8.029, 22.661], [6.943, 6.284, 21.104], [0.329, 7.711, 18.843], [2.122, 1.897, 15.014], [1.78, 9.775, 22.703], [3.997, 7.986, 20.807], [6.944, 2.78, 21.105], [1.267, 3.087, 19.124], [8.249, 6.273, 22.82], [7.346, 9.614, 19.046], [9.0, 4.78, 13.488], [7.7, 6.89, 14.612], [2.469, 9.911, 20.781], [9.467, 4.529, 22.464], [8.143, 8.146, 16.828], [5.932, 2.734, 18.01], [3.106, 1.027, 22.65], [0.029, 2.771, 21.761], [8.608, 5.399, 16.704], [6.944, 9.781, 21.108], [8.57, 4.488, 20.711], [2.536, 6.329, 20.854], [8.249, 9.775, 22.83], [0.028, 6.277, 21.764], [0.027, 9.775, 21.772], [6.053, 8.031, 21.731], [0.74, 4.524, 23.537], [4.058, 4.597, 20.849], [4.064, 1.036, 20.822], [5.497, 9.889, 18.027], [8.667, 4.428, 18.536], [6.663, 6.741, 16.715], [0.094, 2.796, 12.971], [9.466, 8.029, 22.473], [8.831, 8.159, 18.654], [3.108, 4.531, 22.649], [7.711, 6.409, 18.968], [1.593, 1.074, 18.646], [4.163, 0.994, 18.515], [7.189, 10.02, 14.68], [5.0, 6.307, 20.272], [1.99, 8.036, 15.802], [4.992, 9.733, 20.169], [0.74, 1.029, 23.546], [8.496, 1.067, 18.563], [6.632, 0.744, 16.975], [7.889, 2.79, 17.432], [5.785, 4.69, 16.692], [1.779, 2.776, 22.697], [0.739, 8.024, 23.544], [9.795, 2.59, 18.944], [1.327, 9.556, 18.996], [4.492, 2.515, 16.406], [1.967, 3.091, 17.204], [2.419, 2.61, 20.796], [6.675, 1.488, 19.374], [1.902, 9.664, 17.008], [5.704, 0.903, 14.842], [2.325, 6.419, 16.855], [4.812, 3.429, 11.778], [9.854, 10.041, 18.493], [2.509, 2.367, 12.417], [0.587, 5.494, 12.136], [2.072, 3.772, 15.504], [4.317, 10.319, 16.158], [9.17, 9.361, 14.168], [2.778, 8.442, 14.065], [1.253, 1.445, 13.356]]}, "structure_after_r2SCAN": {"cell_angstrom": [10.5, 10.5, 29.0], "elements": "O O Si O Si Si Si O O O O Si O O O O O O O Si O Si O Si O Si Si O O Si O Si O O O O O Si O O Si O Si Si O O Si O O O O Si Si O O O Si O Si O O O O O O O O Si O Si Si O O O O O Hf O O Hf Hf Hf O O Hf O O O O O Hf O O Hf Hf Hf Hf O O O O O Hf O Hf O O O Hf O O O O O O O Hf Hf Hf Hf Hf O Hf Hf O O O O O O Hf O O Hf O O O Hf O O Hf O O O O O Pa O O O O O Ti O Pa O Ti", "tags": "1010111001001001011010101001001001000011101110100000010011100111011000101121211111112112222112121211112112212112222211111121211111112111122111111111111111111", "positions_angstrom": [[3.824, 1.576, 10.372], [4.858, 1.587, 7.922], [5.081, 6.985, 9.727], [4.294, 5.002, 7.001], [5.703, 5.062, 11.696], [4.076, 2.295, 11.834], [6.317, 7.312, 13.774], [9.667, 4.363, 6.405], [8.791, 8.791, 8.548], [4.811, 1.352, 12.966], [9.619, 6.216, 8.068], [8.195, 3.984, 7.026], [4.654, 6.106, 10.999], [8.882, 0.385, 5.454], [7.023, 5.058, 6.67], [8.797, 0.386, 12.563], [2.601, 3.229, 6.189], [4.09, 9.416, 11.624], [7.699, 2.348, 10.906], [2.325, 1.642, 6.29], [1.793, 8.09, 11.686], [7.65, 1.052, 6.3], [9.946, 7.803, 12.959], [9.894, 7.629, 8.805], [6.081, 5.867, 13.076], [5.708, 5.776, 7.257], [1.197, 8.036, 6.529], [9.58, 4.161, 10.843], [0.794, 8.129, 8.126], [0.125, 5.529, 6.974], [5.946, 8.268, 10.17], [8.999, 10.402, 8.554], [2.305, 1.253, 7.893], [2.972, 8.97, 18.998], [0.942, 1.291, 5.547], [7.701, 0.554, 7.852], [5.988, 5.991, 8.845], [3.509, 1.893, 8.8], [6.593, 10.554, 11.122], [1.816, 10.707, 12.246], [5.111, 4.467, 15.386], [0.524, 9.231, 5.676], [5.686, 9.253, 11.42], [2.639, 9.305, 12.368], [0.381, 0.104, 14.542], [8.339, 3.732, 8.622], [10.138, 4.438, 12.333], [3.242, 3.494, 8.809], [4.696, 9.592, 7.366], [5.389, 7.23, 6.596], [7.774, 2.646, 6.247], [4.857, 0.524, 6.664], [4.173, 8.086, 7.273], [7.066, 4.828, 10.852], [3.883, 7.493, 8.767], [3.593, 0.827, 5.681], [8.138, 3.77, 10.247], [6.309, 8.547, 12.742], [0.416, 7.24, 11.768], [1.544, 5.079, 7.634], [6.196, 0.616, 5.766], [-0.029, 8.126, 15.38], [5.465, 7.515, 15.108], [10.105, 7.388, 10.378], [0.556, 6.672, 5.908], [9.128, 0.379, 10.064], [0.776, 5.243, 15.056], [10.387, 0.167, 6.034], [2.803, 8.039, 6.413], [2.924, 4.26, 7.404], [8.04, 0.798, 11.189], [10.269, 0.291, 7.644], [4.932, 3.656, 20.23], [8.65, 1.771, 20.629], [6.116, 5.378, 21.644], [0.374, 5.734, 18.65], [1.841, 7.124, 22.62], [5.645, 8.693, 17.627], [3.735, 5.008, 14.732], [1.936, 7.127, 18.623], [9.58, 6.295, 14.819], [2.889, 1.794, 16.93], [6.134, 3.577, 14.48], [8.517, 8.897, 20.665], [9.526, 1.875, 22.398], [6.823, 4.823, 19.148], [2.994, 5.383, 18.98], [6.114, 1.877, 21.651], [8.312, 3.625, 22.745], [3.17, 8.876, 22.582], [7.004, 7.13, 21.025], [0.379, 8.53, 18.865], [2.108, 2.299, 14.988], [1.841, 10.621, 22.624], [4.055, 8.81, 20.749], [7.004, 3.626, 21.026], [1.389, 3.928, 18.979], [8.31, 7.12, 22.741], [7.424, 10.399, 18.972], [9.067, 4.998, 13.406], [7.82, 7.437, 14.474], [2.546, 10.749, 20.726], [9.528, 5.376, 22.385], [8.246, 8.872, 16.677], [5.987, 3.467, 17.944], [3.166, 1.873, 22.571], [0.089, 3.617, 21.682], [8.637, 6.047, 16.572], [7.004, 10.627, 21.029], [8.632, 5.336, 20.628], [2.602, 7.158, 20.772], [8.31, 10.621, 22.751], [0.088, 7.123, 21.685], [0.088, 10.621, 21.694], [6.114, 8.877, 21.652], [0.801, 5.37, 23.458], [4.096, 5.435, 20.751], [4.131, 1.88, 20.739], [5.553, 10.595, 17.982], [8.767, 5.181, 18.443], [6.791, 7.401, 16.655], [0.16, 2.996, 12.93], [9.526, 8.876, 22.394], [8.893, 8.96, 18.561], [3.168, 5.377, 22.57], [7.797, 7.197, 18.831], [1.698, 1.883, 18.63], [4.281, 1.806, 18.473], [7.266, 10.522, 14.666], [5.071, 7.141, 20.19], [1.765, 8.97, 15.592], [5.064, 10.554, 20.103], [0.801, 1.876, 23.467], [8.594, 1.87, 18.517], [6.704, 1.443, 16.918], [7.972, 3.515, 17.374], [5.831, 5.289, 16.592], [1.84, 3.622, 22.618], [0.8, 8.87, 23.466], [9.914, 3.396, 18.873], [1.384, 10.364, 18.967], [4.569, 3.122, 16.271], [2.109, 3.809, 17.043], [2.498, 3.514, 20.71], [6.772, 2.27, 19.327], [1.93, 10.454, 16.987], [5.83, 1.475, 14.852], [2.286, 7.486, 16.74], [4.958, 3.648, 11.774], [9.921, 10.831, 18.375], [2.644, 2.7, 12.464], [0.726, 5.664, 12.114], [2.156, 4.217, 15.262], [4.405, 10.986, 16.168], [9.115, 9.563, 14.216], [2.822, 8.984, 13.949], [1.37, 1.678, 13.286]]}, "run_times": ["melt and quench of 2 cells with the learned potential PET-MAD, 64 runs (157 atoms): 2,881 to 5,072 s each on 4 vCPUs (AMD EPYC, Intel Xeon).", "r²SCAN relaxation, 128 runs (157 atoms): 194 to 1,286 s each on 16 vCPUs (AMD EPYC, Intel Xeon).", "HSE06 single point, 4 runs (157 atoms): 409 to 692 s each on 16 vCPUs (AMD EPYC)."]}